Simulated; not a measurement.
{"material": "amorphous P₅Se₆₈S₂₇", "nominal_atomic_percent": {"P": 5.0, "S": 27.0, "Se": 68.0}, "how_its_cells_were_made": "A learned potential (a NEP) cooled 6 melts of about 100 atoms (starting temperature 1200 K) at 0.7 K/ps, under 0.3 GPa, and another, PET-MAD, annealed them. VASP, in r²SCAN+rVV10 without spin, then relaxed each glass's atoms and volume at 0 K. The melts were cooled under a load, which was chosen to bring six trial glasses near their measured densities. So fast a quench leaves more disorder than a real glass has, and the composition may really crystallise or unmix.", "cell": "Number 5 of 6. One cell's values scatter about the glass's.", "atoms_in_the_cell": {"P": 4, "S": 27, "Se": 67}, "structure": {"method": "A learned potential's quench, last relaxed in r²SCAN+rVV10 by our DFT code.", "cubic_cell_side_angstrom": 14.336, "positions_angstrom": {"P": [[11.01, 1.94, 14.0], [2.31, 9.83, 3.69], [13.55, 0.9, 4.02], [13.44, 2.71, 6.43]], "S": [[12.44, 2.64, 4.49], [8.08, 11.69, 0.06], [12.66, 9.67, 13.52], [5.05, 0.36, 11.39], [2.28, 11.59, 7.42], [2.99, 6.47, 6.42], [4.13, 3.61, 10.4], [7.17, 4.79, 8.43], [0.57, 5.99, 14.03], [11.8, 14.0, 3.9], [9.47, 7.79, 13.22], [3.36, 11.49, 2.85], [2.62, 5.6, 4.62], [12.6, 1.04, 0.3], [3.32, 8.96, 9.53], [6.18, 7.1, 5.09], [10.12, 4.68, 3.16], [10.01, 9.8, 1.95], [4.5, 4.26, 1.89], [9.8, 11.71, 1.17], [0.01, 0.84, 6.04], [0.76, 13.12, 1.52], [8.23, 6.62, 0.05], [4.87, 7.07, 13.47], [9.61, 5.66, 10.33], [0.91, 9.67, 2.08], [6.56, 13.23, 4.5]], "Se": [[7.77, 3.64, 5.49], [1.44, 2.45, 8.6], [1.29, 14.01, 11.01], [3.75, 8.89, 12.99], [14.14, 7.84, 2.67], [1.25, 6.22, 1.82], [1.48, 6.0, 10.63], [5.18, 13.22, 13.05], [12.95, 11.65, 12.69], [3.68, 9.87, 7.59], [7.9, 0.94, 7.5], [3.04, 12.29, 13.15], [1.75, 14.05, 14.14], [11.36, 0.06, 7.98], [7.13, 10.44, 8.55], [0.09, 9.14, 10.46], [11.89, 4.53, 1.81], [11.88, 6.87, 5.5], [10.36, 11.22, 9.97], [5.26, 13.66, 9.46], [12.0, 10.49, 4.78], [11.27, 7.65, 7.64], [0.37, 5.52, 8.57], [3.99, 8.46, 2.79], [2.0, 0.09, 8.85], [4.65, 9.96, 11.11], [6.83, 8.08, 8.45], [4.54, 1.13, 6.43], [9.64, 14.21, 6.38], [1.08, 7.28, 7.21], [11.57, 6.06, 9.37], [4.03, 2.42, 4.53], [5.99, 3.87, 11.57], [0.19, 10.87, 7.18], [3.69, 5.76, 9.97], [7.86, 7.52, 6.38], [7.59, 13.5, 9.1], [7.17, 2.41, 3.65], [7.54, 2.02, 13.8], [9.72, 10.11, 4.1], [12.62, 8.35, 11.64], [8.08, 10.77, 10.64], [13.51, 0.73, 10.84], [6.68, 4.0, 1.91], [2.11, 13.28, 3.27], [7.43, 3.07, 9.86], [11.8, 2.34, 8.01], [10.11, 6.76, 3.89], [1.93, 3.51, 4.86], [4.62, 13.26, 5.59], [9.25, 1.13, 0.83], [2.56, 3.13, 13.34], [6.31, 11.54, 1.37], [0.27, 2.8, 10.62], [5.79, 9.13, 4.13], [5.8, 4.16, 6.84], [8.32, 0.84, 11.89], [10.41, 1.94, 11.76], [13.68, 11.15, 9.33], [6.12, 13.68, 2.39], [10.93, 12.55, 11.83], [3.54, 2.43, 1.01], [8.78, 7.56, 11.1], [0.36, 3.81, 13.92], [6.42, 7.74, 0.63], [10.97, 4.24, 14.02], [12.64, 12.06, 3.2]]}}, "density": {"method": "The volume that VASP's r²SCAN+rVV10 gave after the learned potential's quench.", "known_error": "It was about 4% under the measured density in 32 chalcogenide glasses and films.", "g_per_cm3": 3.54}, "thermal_conductivity": {"method": "Calculated by the harmonic theory of Allen and Feldman, in r²SCAN+rVV10 without spin, by our plane-wave PAW DFT code. That relaxed the cell's atoms again at its volume, to 0.003 eV/Å, and found its force constants by perturbation theory, at 300 eV and Γ. They were interpolated to 4×4×4 wavevectors, with the long-ranged forces of the Born charges. A mode's diffusivity sums its couplings to the others by the heat flux, and we gave that sum's delta function a Gaussian's standard deviation of 0.43 meV, which is four spacings of the lower half of the modes. The modes have Bose–Einstein statistics, and the structure is frozen at every temperature. Anharmonicity, the long free paths of sound waves, any electrons' heat and a film's interfaces are left out.", "known_error": "It usually reads low, and it failed its check on changes. For about 35 chalcogenide glasses and films at room temperature, it gave a median of about 0.75 of the measured value, and 0.6 to 1.15 for eight in ten. Most bulk selenides read about 0.7, as did Ge₂Sb₂Te₅, the best-measured film, while one laboratory's films and two Te-rich glasses mostly read high. It followed the changes among bulk Ge–Ga–Se glasses, but among like tellurides it did worse than assuming none. Other temperatures are unchecked, and many such glasses soften or crystallise below 600 K.", "at_300_k_w_per_m_k": 0.121, "along_x_y_and_z_at_300_k_w_per_m_k": [0.121, 0.119, 0.123], "by_temperature_w_per_m_k": {"100 K": 0.114, "150 K": 0.118, "200 K": 0.12, "250 K": 0.121, "300 K": 0.121, "400 K": 0.122, "500 K": 0.122, "600 K": 0.122}}, "dielectric_response": {"method": "Perturbation theory in r²SCAN+rVV10 by our DFT code, on one shifted k-point, with the ions' part from the harmonic modes at Γ. One soft mode can dominate that part in a cell.", "known_error": "These weren't checked against measurements, and defect levels in a quenched cell's gap can inflate them. In 99 chalcogenide cells the electronic constant was a median 6% above that of a method in VASP, and the static one 9%.", "electronic_dielectric_constant": 6.18, "static_dielectric_constant": 7.15, "mean_born_charges_e": {"P": 1.59, "S": -0.4, "Se": 0.07}}, "run_times": ["r²SCAN+rVV10 relaxation, perturbation theory with a field and Allen–Feldman sums in our DFT code (98 atoms): 1,029 s on 16 vCPUs (AMD EPYC)."]}